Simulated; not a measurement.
{"material": "amorphous Si₉₄P₆ oxide", "family": "silicate glasses and oxynitrides", "design": {"base": "Si", "second": "P", "second_percent": 6, "third": null, "third_percent": 0, "fourth": null, "fourth_percent": 0, "nitrogen": 0}, "nominal_atomic_percent": {"O": 67.0, "P": 1.98, "Si": 31.02}, "method": "One cell of this glass, which learned potentials quenched from the melt and DFT then relaxed. One cell's values scatter about the glass's. Springs kept the hot anions from pairing. So fast a quench leaves more disorder than a real glass has, and the composition may really crystallise or unmix. VASP then calculated the cells in r²SCAN+rVV10 at one k-point, without spin. A cell counts as relaxed if no force is over 0.15 eV/Å. A learned potential proposes how the ions follow a strain or a field, and directions in which it slides are pinned. That can leave one cell's modulus a fifth too high. The moduli are Voigt's averages, an upper bound. Neighbours are counted within 1.32 times the cation's usual distance to its three nearest anions, and their means are over the cations. The mean bond length averages each kind of bond's median. The formation energy is from the elements' crystals and molecules, whose runs had their own cutoff and k-meshes, with no correction. The electrons' responses are plain r²SCAN's. The spectrum is of independent electrons on a finer mesh, with the empty bands raised by HSE06's shift. Tauc's line is fitted where α is 30,000 to 200,000 per cm, and no gap is given where it ends well below the cells' lowest transitions. The index is at 633 nm, from ε∞ in a finite field, with that spectrum's dispersion.", "check_against_measurements": {"summary": "Against measurements on dense films and bulk glasses of oxides and oxynitrides, this method's mean error, and its root-mean-square error in a change, were: density 1% low and 5% (45 cases); Young's modulus 18% low and 21% (29 cases); index 1% high and 3% (34 cases); dielectric constant κ 3% low and 37% (76 cases); Tauc gap 13% low and 23% (31 cases, and 1 with no value). Over amorphous materials of all sorts, they were 1% high and 2% for 50 bond lengths, and 1% high and 13% for 53 coordination numbers. No formation energy or thermal conductivity was compared.", "properties": {"density": {"bar": "met", "least_change_taken_as_resolved": "12%"}, "Young's modulus": {"bar": "missed, with an error in a change of 21% (23% among films), against a bar of 11% and 64% for predicting no change", "least_change_taken_as_resolved": "26%"}, "refractive index": {"bar": "missed, with an error in a change of 4.1% among films, against a bar of 3.5% and 19% for predicting no change", "least_change_taken_as_resolved": "7%"}, "dielectric constant κ": {"bar": "missed, with an error in a change of 37% (45% among films), against a bar of 15% and 90% for predicting no change", "least_change_taken_as_resolved": "45%"}, "Tauc gap": {"bar": "missed, with an error in a change of 23%, against a bar of 9% and 39% for predicting no change", "least_change_taken_as_resolved": "26%"}, "mean bond length": {"bar": "missed, with an error in a change of 2.7% among films, against a bar of 2% and 22% for predicting no change", "least_change_taken_as_resolved": "4%"}, "mean coordination number": {"bar": "missed, with an error in a change of 13% (15% among films), against a bar of 10% and 69% for predicting no change", "least_change_taken_as_resolved": "17%"}}}, "atoms_in_the_cell": {"O": 67, "P": 2, "Si": 31}, "density_g_per_cm3": 2.344, "youngs_modulus_gpa": 70.098, "mean_coordination": 4.0, "mean_bond_length_angstrom": 1.622, "formation_energy_ev_per_atom": -2.899, "static_dielectric_constant": 4.002, "refractive_index": 1.487, "tauc_gap_ev": 7.881, "bulk_modulus_gpa": 46.48, "shear_modulus_gpa": 28.07, "electronic_dielectric_constant": 2.187, "hse06_gap_between_levels_at_gamma_ev": 6.743, "failures": [], "structure_from_the_learned_potential": {"cubic_cell_side_angstrom": 11.258, "positions_angstrom": {"O": [[8.004, 0.258, 6.981], [9.486, 1.882, 5.691], [8.702, 1.014, 2.598], [9.07, 6.823, 2.349], [2.108, 0.243, 2.982], [7.404, 1.769, 9.846], [5.032, 7.306, 5.249], [2.969, 9.155, 3.02], [9.727, 5.525, 9.376], [2.984, 2.376, 8.833], [3.484, 9.322, 9.526], [7.545, 7.094, 9.092], [6.103, 5.058, 5.877], [7.335, 6.769, 4.43], [9.236, 5.0, 4.831], [7.221, 4.454, 9.486], [0.104, 3.639, 5.607], [6.521, 8.642, 6.994], [1.264, 10.028, 5.177], [10.828, 10.648, 3.266], [2.949, 4.626, 4.626], [10.23, 7.31, 5.15], [8.178, 5.938, 0.121], [0.661, 2.014, 9.886], [8.423, 6.888, 6.756], [10.263, 7.283, 0.156], [0.424, 8.318, 7.156], [2.603, 10.344, 0.593], [8.722, 9.283, 8.19], [7.31, 3.157, 3.147], [5.247, 5.541, 3.524], [1.096, 4.466, 9.019], [0.933, 8.018, 1.842], [1.425, 5.914, 0.488], [10.334, 3.175, 3.27], [2.707, 6.635, 3.173], [9.856, 0.533, 8.855], [10.982, 1.26, 1.466], [7.981, 8.298, 0.512], [9.141, 3.09, 1.066], [5.544, 9.77, 4.67], [6.718, 1.869, 1.033], [4.938, 1.121, 10.443], [0.482, 5.319, 3.687], [4.647, 10.832, 2.222], [3.358, 7.915, 0.756], [6.264, 0.787, 3.636], [7.951, 2.881, 7.573], [10.207, 3.259, 8.408], [10.991, 5.745, 7.206], [0.623, 3.688, 1.28], [10.503, 10.533, 6.721], [1.839, 10.378, 7.737], [2.618, 3.674, 10.956], [1.563, 6.7, 5.591], [4.026, 9.212, 6.84], [7.035, 9.812, 2.443], [0.437, 1.598, 7.275], [4.234, 0.22, 8.12], [6.981, 10.735, 11.201], [3.207, 4.351, 2.051], [5.472, 2.67, 8.404], [1.274, 8.299, 10.542], [9.362, 10.319, 1.11], [6.749, 2.207, 5.556], [4.768, 2.957, 3.786], [0.649, 1.283, 4.732]], "P": [[5.951, 6.083, 4.845], [8.885, 7.073, 0.925]], "Si": [[3.078, 10.525, 2.15], [1.838, 3.145, 9.655], [10.63, 2.826, 1.72], [10.872, 1.792, 8.667], [5.299, 8.777, 5.937], [4.053, 4.363, 3.461], [2.0, 4.459, 0.957], [4.393, 1.602, 8.962], [5.858, 10.56, 3.278], [10.625, 4.334, 4.336], [7.797, 7.992, 7.758], [3.405, 10.087, 8.065], [7.976, 2.327, 1.935], [9.99, 0.149, 2.12], [2.522, 7.869, 2.196], [6.233, 2.328, 4.051], [6.486, 1.014, 10.945], [1.897, 5.813, 4.309], [0.713, 9.841, 6.699], [9.24, 10.752, 7.718], [0.131, 7.009, 6.283], [11.093, 2.068, 5.85], [10.833, 4.756, 8.474], [0.606, 7.325, 0.413], [2.718, 8.994, 10.915], [8.163, 5.734, 9.746], [8.79, 6.507, 5.216], [7.001, 2.989, 8.839], [0.919, 11.131, 4.034], [7.811, 9.84, 1.019], [8.038, 1.796, 6.404]]}}, "structure_relaxed_by_dft": {"cubic_cell_side_angstrom": 11.24, "positions_angstrom": {"O": [[7.987, 0.267, 6.984], [9.472, 1.88, 5.674], [8.696, 1.005, 2.593], [9.06, 6.798, 2.36], [2.105, 0.246, 2.975], [7.395, 1.751, 9.827], [5.021, 7.278, 5.25], [2.983, 9.148, 3.011], [9.71, 5.527, 9.37], [2.98, 2.373, 8.802], [3.482, 9.309, 9.501], [7.525, 7.08, 9.087], [6.105, 5.034, 5.846], [7.316, 6.763, 4.417], [9.221, 4.991, 4.831], [7.206, 4.441, 9.487], [0.113, 3.636, 5.599], [6.502, 8.629, 6.987], [1.262, 10.002, 5.17], [10.812, 10.614, 3.255], [2.945, 4.621, 4.625], [10.211, 7.311, 5.137], [8.169, 5.916, 0.139], [0.672, 2.01, 9.885], [8.401, 6.88, 6.745], [10.234, 7.283, 0.168], [0.414, 8.308, 7.16], [2.605, 10.337, 0.585], [8.702, 9.268, 8.189], [7.303, 3.154, 3.137], [5.239, 5.54, 3.51], [1.095, 4.462, 9.0], [0.933, 8.014, 1.846], [1.416, 5.914, 0.48], [10.327, 3.167, 3.258], [2.706, 6.629, 3.171], [9.845, 0.524, 8.86], [10.976, 1.249, 1.455], [7.957, 8.266, 0.533], [9.127, 3.074, 1.051], [5.54, 9.742, 4.659], [6.701, 1.844, 1.035], [4.919, 1.118, 10.417], [0.479, 5.32, 3.68], [4.655, 10.825, 2.211], [3.352, 7.905, 0.747], [6.262, 0.787, 3.646], [7.956, 2.887, 7.566], [10.187, 3.252, 8.423], [10.959, 5.735, 7.19], [0.621, 3.685, 1.257], [10.479, 10.521, 6.709], [1.829, 10.374, 7.73], [2.628, 3.676, 10.931], [1.559, 6.699, 5.589], [4.001, 9.188, 6.818], [7.04, 9.802, 2.447], [0.432, 1.6, 7.273], [4.235, 0.216, 8.087], [6.957, 10.699, 11.172], [3.198, 4.354, 2.046], [5.472, 2.662, 8.382], [1.259, 8.303, 10.524], [9.347, 10.3, 1.086], [6.739, 2.216, 5.554], [4.761, 2.954, 3.771], [0.646, 1.274, 4.724]], "P": [[5.943, 6.07, 4.83], [8.868, 7.052, 0.94]], "Si": [[3.085, 10.522, 2.141], [1.843, 3.144, 9.633], [10.618, 2.817, 1.706], [10.858, 1.787, 8.672], [5.281, 8.756, 5.926], [4.044, 4.361, 3.454], [1.997, 4.461, 0.945], [4.385, 1.598, 8.93], [5.858, 10.546, 3.277], [10.609, 4.326, 4.326], [7.778, 7.981, 7.754], [3.395, 10.072, 8.042], [7.964, 2.315, 1.928], [9.982, 0.138, 2.106], [2.525, 7.862, 2.192], [6.227, 2.332, 4.049], [6.465, 0.999, 10.923], [1.893, 5.811, 4.307], [0.707, 9.828, 6.692], [9.222, 10.735, 7.718], [0.124, 7.004, 6.278], [11.079, 2.064, 5.843], [10.811, 4.752, 8.463], [0.595, 7.325, 0.416], [2.711, 8.985, 10.887], [8.146, 5.723, 9.744], [8.773, 6.501, 5.203], [6.999, 2.979, 8.827], [0.918, 11.105, 4.026], [7.797, 9.815, 1.012], [8.029, 1.801, 6.396]]}}, "run_times": ["melt and quench on the learned potential PET-MAD-S 1.6 (with VASP's single points, to correct its pressure), 6 runs (100 atoms): 3,804 to 7,170 s each on 4 vCPUs (AMD EPYC, Intel Xeon).", "r²SCAN+rVV10 relaxation in VASP, 6 runs (100 atoms): 264 to 496 s each on 16 vCPUs (AMD EPYC, Intel Xeon).", "r²SCAN response to a field in VASP, 4 runs (100 atoms): 648 to 1,640 s each on 16 vCPUs (AMD EPYC, Intel Xeon).", "r²SCAN response to a field in VASP (again, by damped steps, as the Born charges had missed their sum rule), 3 runs (100 atoms): 1,008 to 2,924 s each on 16 vCPUs (AMD EPYC, Intel Xeon).", "r²SCAN+rVV10 force constants in VASP, 4 runs (100 atoms): 435 to 717 s each on 16 vCPUs (AMD EPYC, Intel Xeon).", "r²SCAN+rVV10 elastic constants in VASP, 6 runs (100 atoms): 817 to 1,440 s each on 16 vCPUs (AMD EPYC).", "HSE06 levels in VASP, 4 runs (100 atoms): 117 to 160 s each on 16 vCPUs (AMD EPYC).", "r²SCAN optical spectrum in VASP, 4 runs (100 atoms): 417 to 1,061 s each on 16 vCPUs (AMD EPYC, Intel Xeon)."]}